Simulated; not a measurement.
{"formula": "Ca5Al2Si2N8", "space_group": "Pbcn", "property": "electronic permittivity and Born charges", "method": {"name": "HSE06 perturbation theory, with the ions held, on the structure from r²SCAN", "program": "dft", "known_error": "In our tests of HSE06 on 19 crystals without moments, the electronic permittivity was typically 2% from the measured one, and at worst 35% too low."}, "notes": ["The indices and the reflectance, at normal incidence, hold well below the gap and above the vibrations, and the polarisability is by Clausius and Mossotti's relation. A single permittivity is a mean over directions, and the single index and the reflectance follow from the mean electronic permittivity. The principal indices are listed lowest first, and the birefringence is their spread.", "Tensors have x along a and y in the plane of a and b, and a Born tensor is that of the atom at its site's listed position, with a row for each direction of the field. An element's sites are numbered in the structure's order.", "The structure's stability wasn't tested in HSE06.", "The remaining notes are on the crystal's structure and ground state.", "The gap in r²SCAN is typically 20 to 30% too narrow, by our tests."], "caution": "Some of these results are doubtful; see the notes after them.", "structure": {"cell": {"a": 9.225, "b": 6.141, "c": 15.448}, "sites": [["Ca", "4c", 0, 0.1384, 0.25], ["Ca", "8d", 0.141, 0.1259, 0.5748], ["Ca", "8d", 0.1976, 0.1698, 0.8964], ["Al", "8d", 0.1451, 0.411, 0.737], ["Si", "8d", 0.0065, 0.4064, 0.4294], ["N", "8d", 0.0188, 0.4275, 0.8385], ["N", "8d", 0.0466, 0.1409, 0.4097], ["N", "8d", 0.1409, 0.4858, 0.0052], ["N", "8d", 0.2242, 0.1362, 0.7328]], "relaxed_in": "r²SCAN", "starting_structure": "a calculated one from the Materials Project"}, "values": {"electronic_permittivity": 4.54, "refractive_index": 2.13, "principal_refractive_indices": [2.117, 2.129, 2.146], "birefringence": 0.029, "reflectance_below_the_gap": 0.13, "electronic_polarisability_Å3_per_formula_unit": 28.3, "electronic_permittivity_tensor": [[4.48, 0, 0], [0, 4.61, 0], [0, 0, 4.53]], "born_charges_e": [{"site": "Ca1", "mean": 2.36, "tensor": [[2.36, 0, 0.09], [0, 2.37, 0], [0.13, 0, 2.36]]}, {"site": "Ca2", "mean": 2.34, "tensor": [[2.32, -0.09, -0.03], [-0.03, 2.25, -0.13], [-0.04, -0.04, 2.46]]}, {"site": "Ca3", "mean": 2.36, "tensor": [[2.45, -0.08, 0.1], [0.01, 2.36, -0.02], [0.06, -0.06, 2.25]]}, {"site": "Al", "mean": 2.46, "tensor": [[2.62, -0.1, 0.07], [-0.11, 2.63, 0.01], [0.04, 0.01, 2.12]]}, {"site": "Si", "mean": 2.74, "tensor": [[2.09, -0.31, -0.15], [-0.26, 2.95, 0.2], [-0.06, 0.19, 3.19]]}, {"site": "N1", "mean": -2.81, "tensor": [[-2.57, 0.06, -0.02], [0.03, -2.45, -0.35], [-0.06, -0.28, -3.4]]}, {"site": "N2", "mean": -2.8, "tensor": [[-2.41, 0.19, 0.05], [0.21, -3.45, -0.15], [0.05, -0.19, -2.54]]}, {"site": "N3", "mean": -2.71, "tensor": [[-3.01, -0.02, 0.16], [0.11, -2.27, 0.29], [0.04, 0.43, -2.85]]}, {"site": "N4", "mean": -2.76, "tensor": [[-2.67, 0.45, -0.06], [0.44, -3.19, 0.04], [-0.08, 0, -2.42]]}]}, "ground_state": {"method": "r²SCAN", "program": "dft", "energy_above_hull_meV_per_atom": 0, "magnetic_order": "none"}, "notes_on_the_results": {"notes": ["Those differ slightly, which adds to the error of any difference between the runs, and can by itself fail a check.", "The field's k-mesh was a little too coarse. So HSE06's response is corrected by two thirds of the change that r²SCAN shows from that mesh to a converged one, since HSE06's electronic permittivity changed by about that share in our tests. Uncorrected, the mean electronic permittivity is 4.50."]}, "run_times": {"this_property": ["HSE06 single point (68 atoms, 4 k-points): 35 s on 16 vCPUs (AMD EPYC).", "HSE06 DFPT permittivity and Born charges with their ground state (68 atoms, 4 k-points): 24 min on 32 vCPUs (AMD EPYC).", "r²SCAN DFPT permittivity and Born charges with their ground state (68 atoms, 4 k-points): 3.8 min on 16 vCPUs (AMD EPYC).", "r²SCAN DFPT permittivity and Born charges with their ground state (68 atoms, 12 k-points, further k-points of its own for the field's response): 69 s on 16 vCPUs (AMD EPYC).", "Together these used 14 vCPU-hours."]}}